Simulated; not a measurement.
{"formula": "SmPd2Al3", "space_group": "P6/mmm", "property": "sound speeds, the Debye temperature, and rough estimates of the thermal conductivity", "method": {"name": "Christoffel's equation for sound, starting from the crystal as relaxed in LAK", "program": "VASP 6.6.1", "run_in": "LAK", "by_quantity": ["Debye temperature, longitudinal speed of sound, transverse speed of sound: LAK, from the elastic constants"], "in_general": "The elastic constants, from strained cells in the ground state's own method, give the speeds and the Debye temperature. Cahill's model gives the conductivity of a glass, and Slack's formula a rough one for the crystal, with no scattering calculated and the anharmonicity guessed from Poisson's ratio. In our test on 51 measured crystals, with r²SCAN's elastic constants, Slack's was typically off by a factor of 2.6, either way. The ground state's own program gives the stresses. Our own scripts fit the elastic constants to them, and apply the published formulas.", "caveats": ["Our PAW files hold the 4f electrons of Sm in the core, as those of a trivalent ion, so its 4f moments and levels are left out unless a method treats that shell by name."]}, "structure": {"cell": {"a": 5.451, "c": 4.282}, "sites": [["Sm", "1a", 0, 0, 0], ["Pd", "2c", "1/3", "2/3", 0], ["Al", "3g", 0.5, 0, 0.5]], "relaxed_in": "LAK", "starting_structure": "a measured one from the Crystallography Open Database"}, "values": {"longitudinal_sound_speed_of_a_polycrystal_in_km/s": 5.42, "shear_sound_speed_of_a_polycrystal_in_km/s": 3.07, "Debye_mean_of_the_sound_speeds_in_km/s": 3.41, "highest_sound_speed_in_any_direction_in_km/s": 5.83, "lowest_sound_speed_in_any_direction_in_km/s": 2.97, "acoustic_impedance_of_a_polycrystal_in_MRayl": 36.3, "Debye_temperature_from_the_elastic_constants_in_K": 384, "least_lattice_thermal_conductivity_at_300_K_by_Cahill's_model_in_W/(m_K)": 0.83, "lattice_thermal_conductivity_at_300_K_by_Slack's_formula_in_W/(m_K)": null}, "notes_on_the_results": {"notes": ["Sound, from the elastic constants by VASP's LAK: in a polycrystal 5.42 km/s lengthwise and 3.07 in shear, from a bulk modulus of 113 GPa, a shear modulus of 62.9 GPa and a density of 6.69 g/cm³. Its acoustic impedance is 36.3 MRayl.", "The three waves' speeds in km/s are 5.31, 3.04 and 2.97 along a; 5.83, 3.04 and 3.04 along c. Over all directions they range from 2.97 to 5.83.", "Debye temperature: 384 K, from a mean speed of 3.41 km/s, which is over the single crystal's directions and weights the slowest waves most.", "Cahill's model gives 0.83 W/(m K) at 300 K for the conductivity that its lattice would have as a glass, which is roughly the least that it could have.", "In LAK it is a metal, whose electrons carry and scatter heat, so Slack's estimate is left out."]}, "run_times": {"this_calculation": ["The learned potential PET-OMat, finite-difference Hessian to precondition DFT's relaxation, 4 runs (6 atoms): 1 to 8 s each on 4 vCPUs (AMD EPYC), summing to 18 s.", "VASP, LAK relaxation in a fixed cell for the elastic constants, 2 runs (6 atoms, 2,704 k-points, 1 step): 3.5 min each on 16 vCPUs (AMD EPYC).", "VASP, LAK relaxation in a fixed cell for the elastic constants, 2 runs (6 atoms, 2,704 k-points): 14 min (2 steps) and 14 min (3 steps) on 32 vCPUs (Intel Xeon).", "Together these used 16 vCPU-hours."]}}